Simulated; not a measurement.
{"material": "amorphous SiO₂/largely crystalline HfO₂ with an oxide layer of 75% Ti and 25% Sn", "family": "dipole layers between amorphous silica and largely crystalline hafnia", "design": {"dopant": "Sn", "codopant": "Ti", "share": 75}, "added_cations_1e14_per_cm2": {"Sn": 1.81, "Ti": 5.44}, "method": "Learned potentials made this structure. NEP89 quenched the two films, and PET-MAD relaxed them, and then, with every mass set to 25 u, melted the middle of the stack at 5000 K, held it at 3200 K for 4.5 ps, cooled it to 1400 K in 9 ps and then to 100 K, and relaxed it. r²SCAN at 500 eV (PAW, Γ point, dipole correction) then relaxed it for up to 12 steps, towards 0.12 eV/Å. Atoms tagged 0 stayed where the potentials put them, and those tagged 2 moved as one body. The undoped stacks' and crystalline oxides' values were calculated beforehand in the DFT code, with the same PAW files. A threshold shift is the vacuum step of a blank, which is the same stack with a layer of HfO₂, less this stack's.", "check_against_measurements": "This method missed its check: for six elements, differences between mean shifts were 0.32 V off, where 0.25 was allowed and predicting no change gives 0.44. That supports a large change's direction, and not its size. The other quantities are unchecked. No measured shift was compared for Sn. Measured with Ti alone, in other stacks: about +0.25 V for 1 nm of its oxide (Maeng et al., Applied Physics Letters 96, 082905, 2010).", "limits": "There is no silicon channel, gate metal or fixed charge, and the layer was put at the interface by hand. The potentials have no explicit long-range electrostatics. PET-MAD's energies favour large dipoles more than r²SCAN's do, so it probably exaggerates differences between layers. The slab's free faces can set its gap. The melt's height is fixed by an assumed volume for each oxide, which the added thickness mostly repeats.", "note": "This is one small glass. Its step scatters from glass to glass by 0.6 to 1.2 V, depending on the layer, so only the mean of many is a prediction. A state's shares are as the DFT code divides it among the atoms, and another division would give other shares.", "zero_of_the_shifts": "The blank only adds HfO₂ to HfO₂, which should shift nothing, yet its vacuum step lies 0.26 ± 0.05 V from that of the stack with no layer, for an unknown cause. So the zero of these shifts is unsure by about that much, and those from the blank were mostly more negative than the measured ones. This layer's mean shift is negative from the blank and positive from the stack with no layer, so the calculation doesn't show which way it moves a threshold.", "threshold_shift_of_all_cells_V": {"mean": -0.15, "standard_error": 0.065, "cells": 123, "mean_from_the_stack_with_no_layer": 0.126}, "r2SCAN": {"vacuum_step_hafnia_less_silica_eV": -1.383, "slab_gap_eV": 2.778, "highest_filled_state_shares": {"O": 0.95, "Si": 0.0, "Hf": 0.05, "Ti": 0.0, "Sn": 0.0}, "lowest_empty_state_shares": {"O": 0.19, "Si": 0.0, "Hf": 0.03, "Ti": 0.77, "Sn": 0.0}, "threshold_shift_V": -0.225, "largest_force_left_eV_per_angstrom": 0.078, "dopants": {"Sn": {"effective_coordination_number": 4.94, "oxygen_bond_angstrom": 2.018, "share_of_its_oxygens_on_Si": 0.1, "share_of_its_oxygens_on_Hf": 0.5}, "Ti": {"effective_coordination_number": 3.97, "oxygen_bond_angstrom": 1.848, "share_of_its_oxygens_on_Si": 0.36, "share_of_its_oxygens_on_Hf": 0.32}}, "Si_O_Si_bridges": 43, "oxygens_on_one_Si": 10, "O_O_bonds": 0}, "structure_from_the_learned_potentials": {"cell_angstrom": [10.5, 10.5, 29.0], "elements": "O O O Si O Si O Si O O O Si Si O Si O Si O O Si O O O Si Si O O O Si Si O Si O Si O Si O Si O Si O O Si O Si O O O O Si O O O O O O O O O O Si O Si O Si O O O O O Si O Hf Hf O Hf O O O O O O Hf O Hf Hf O Hf O Hf O O O O O Hf Hf Hf O O Hf O Hf O O O O Hf Hf O O O Hf O O O Hf O O Hf O O O Hf O O O O O O Hf O Hf O O O Hf O O Hf O O Hf O Ti Ti O O Sn O Ti O O O O O O Ti O O O Sn Ti O O O O Ti", "tags": "111010011010001111101001000000111001010101100100101101010011110010001110222112122122121111221112111212121121212122121122212221212111212212121221111111111111111111111111", "positions_angstrom": [[2.521, 5.887, 10.025], [3.542, 1.55, 11.66], [4.688, 0.237, 9.829], [3.048, 6.274, 8.527], [5.706, 5.658, 9.687], [3.704, 4.766, 6.061], [3.866, 1.414, 7.572], [3.638, 0.058, 11.006], [0.864, 9.002, 14.069], [5.513, 8.206, 5.447], [3.755, 2.115, 15.099], [8.765, 9.824, 6.379], [5.03, 0.634, 8.388], [2.208, 0.648, 5.623], [1.56, 10.406, 14.494], [4.627, 9.553, 11.878], [5.616, 7.138, 9.058], [7.459, 9.868, 11.275], [8.474, 1.434, 9.93], [8.962, 6.721, 6.57], [4.343, 6.591, 11.744], [8.94, 5.704, 7.85], [10.147, 10.12, 5.535], [2.936, 5.799, 11.593], [7.987, 1.631, 8.366], [7.657, 6.452, 5.6], [0.04, 3.918, 9.007], [5.44, 9.821, 7.497], [5.764, 9.775, 5.89], [8.961, 4.293, 8.647], [2.235, 10.068, 10.269], [6.136, 8.927, 11.504], [0.829, 1.464, 8.992], [3.611, 1.467, 5.971], [2.461, 5.691, 5.458], [5.593, 6.354, 12.746], [8.666, 0.412, 7.569], [8.509, 0.627, 13.914], [1.766, 6.825, 7.705], [0.953, 10.376, 9.231], [6.324, 6.992, 7.644], [7.89, 4.299, 9.917], [3.705, 3.04, 10.999], [6.371, 1.542, 8.439], [6.106, 6.777, 6.038], [9.251, 0.64, 12.418], [8.414, 3.063, 7.717], [5.112, 5.533, 5.635], [0.688, 2.749, 11.338], [1.471, 6.856, 6.096], [6.19, 8.227, 10.043], [10.095, 9.917, 10.101], [4.819, 0.511, 5.295], [3.238, 4.242, 11.996], [8.879, 8.308, 6.975], [5.299, 3.314, 10.62], [3.632, 4.993, 7.682], [3.628, 3.132, 5.649], [3.104, 9.874, 14.937], [9.186, 3.878, 12.593], [8.827, 0.157, 10.875], [6.403, 7.768, 12.634], [1.202, 9.896, 6.041], [1.726, 8.403, 5.562], [6.411, 4.526, 10.57], [1.096, 9.805, 7.646], [4.09, 7.516, 8.725], [7.354, 10.024, 5.563], [7.026, 10.46, 13.994], [2.668, 3.127, 9.728], [1.039, 2.866, 9.779], [10.402, 6.494, 5.829], [4.149, 9.437, 23.271], [9.406, 9.432, 23.283], [5.296, 0.684, 23.705], [3.123, 9.425, 19.617], [1.811, 4.074, 19.896], [0.37, 2.432, 21.887], [2.489, 7.227, 15.593], [5.622, 5.936, 21.886], [5.292, 4.187, 23.7], [5.006, 5.892, 14.158], [4.145, 5.934, 23.271], [8.152, 2.433, 21.7], [5.706, 7.675, 18.243], [1.487, 0.684, 22.169], [6.923, 4.376, 19.985], [0.41, 7.844, 18.28], [9.458, 7.587, 19.626], [8.318, 5.821, 19.551], [0.373, 9.434, 21.888], [8.147, 5.936, 21.7], [1.971, 9.256, 17.787], [0.159, 2.598, 17.482], [4.234, 4.288, 19.812], [1.482, 7.683, 22.165], [5.687, 4.377, 18.424], [3.377, 2.407, 19.611], [10.124, 7.962, 16.548], [2.856, 0.689, 23.644], [0.849, 0.762, 17.989], [0.049, 7.679, 23.698], [3.006, 5.978, 19.606], [5.292, 7.685, 23.702], [6.943, 7.74, 19.997], [5.225, 2.423, 18.424], [8.11, 0.685, 23.662], [4.044, 5.705, 15.882], [4.147, 2.434, 23.273], [4.269, 7.693, 19.704], [2.895, 5.931, 21.682], [9.063, 10.296, 15.248], [1.483, 4.182, 22.166], [2.901, 9.445, 21.683], [4.317, 0.584, 19.898], [5.627, 9.437, 21.892], [5.799, 0.526, 18.411], [8.843, 2.166, 14.313], [2.852, 4.186, 23.639], [9.404, 2.43, 23.283], [0.367, 5.931, 21.883], [1.765, 7.823, 20.071], [8.107, 7.685, 23.657], [6.737, 4.185, 22.182], [0.049, 4.181, 23.701], [6.915, 6.059, 17.972], [2.9, 2.432, 21.682], [9.459, 5.654, 17.646], [2.853, 7.686, 23.634], [9.949, 9.967, 18.638], [8.289, 9.332, 19.615], [7.935, 4.953, 15.121], [9.401, 5.93, 23.282], [4.352, 5.944, 17.955], [8.106, 4.184, 23.656], [8.156, 9.442, 21.701], [0.379, 4.36, 18.401], [0.053, 0.682, 23.703], [7.102, 9.301, 17.858], [6.742, 0.686, 22.186], [7.486, 7.932, 15.537], [5.626, 2.435, 21.893], [6.737, 7.686, 22.183], [5.353, 4.078, 16.346], [3.348, 8.782, 16.315], [0.037, 2.571, 13.037], [1.903, 6.477, 12.63], [1.513, 6.12, 18.257], [8.884, 6.531, 15.869], [6.57, 5.108, 12.141], [5.45, 2.391, 15.465], [2.498, 4.522, 16.347], [6.259, 0.866, 16.403], [1.246, 1.007, 13.409], [9.654, 4.402, 19.852], [7.096, 0.469, 19.926], [4.452, 9.52, 17.913], [1.186, 7.218, 14.149], [1.727, 0.668, 19.882], [4.852, 7.721, 16.277], [0.883, 3.42, 14.359], [1.993, 2.687, 15.834], [7.875, 3.813, 13.77], [1.188, 0.695, 15.93], [10.212, 6.345, 14.381], [2.598, 1.985, 17.801], [6.278, 2.816, 13.955], [7.413, 9.696, 15.703]]}, "structure_after_r2SCAN": {"cell_angstrom": [10.5, 10.5, 29.0], "elements": "O O O Si O Si O Si O O O Si Si O Si O Si O O Si O O O Si Si O O O Si Si O Si O Si O Si O Si O Si O O Si O Si O O O O Si O O O O O O O O O O Si O Si O Si O O O O O Si O Hf Hf O Hf O O O O O O Hf O Hf Hf O Hf O Hf O O O O O Hf Hf Hf O O Hf O Hf O O O O Hf Hf O O O Hf O O O Hf O O Hf O O O Hf O O O O O O Hf O Hf O O O Hf O O Hf O O Hf O Ti Ti O O Sn O Ti O O O O O O Ti O O O Sn Ti O O O O Ti", "tags": "111010011010001111101001000000111001010101100100101101010011110010001110222112122122121111221112111212121121212122121122212221212111212212121221111111111111111111111111", "positions_angstrom": [[2.509, 5.888, 10.015], [3.549, 1.568, 11.641], [4.698, 0.239, 9.829], [3.048, 6.274, 8.527], [5.698, 5.654, 9.658], [3.704, 4.766, 6.061], [3.866, 1.414, 7.572], [3.646, 0.072, 11.003], [0.826, 9.068, 13.972], [5.513, 8.206, 5.447], [3.783, 2.185, 14.926], [8.765, 9.824, 6.379], [5.03, 0.634, 8.388], [2.208, 0.648, 5.623], [1.546, 10.464, 14.371], [4.64, 9.567, 11.873], [5.614, 7.142, 9.05], [7.473, 9.889, 11.229], [8.492, 1.463, 9.92], [8.962, 6.721, 6.57], [4.37, 6.612, 11.681], [8.94, 5.704, 7.85], [10.147, 10.12, 5.535], [2.961, 5.818, 11.568], [7.987, 1.631, 8.366], [7.657, 6.452, 5.6], [0.04, 3.918, 9.007], [5.44, 9.821, 7.497], [5.764, 9.775, 5.89], [8.961, 4.293, 8.647], [2.246, 10.075, 10.268], [6.149, 8.958, 11.474], [0.865, 1.471, 8.97], [3.611, 1.467, 5.971], [2.461, 5.691, 5.458], [5.624, 6.39, 12.678], [8.666, 0.412, 7.569], [8.502, 0.727, 13.849], [1.766, 6.825, 7.705], [0.971, 10.384, 9.22], [6.324, 6.992, 7.644], [7.89, 4.299, 9.905], [3.718, 3.055, 10.98], [6.371, 1.542, 8.439], [6.106, 6.777, 6.038], [9.258, 0.691, 12.371], [8.414, 3.063, 7.717], [5.112, 5.533, 5.635], [0.744, 2.783, 11.294], [1.471, 6.856, 6.096], [6.197, 8.235, 10.026], [10.11, 9.936, 10.086], [4.819, 0.511, 5.295], [3.26, 4.263, 11.977], [8.879, 8.308, 6.975], [5.316, 3.314, 10.613], [3.632, 4.993, 7.682], [3.628, 3.132, 5.649], [3.102, 9.943, 14.764], [9.204, 3.924, 12.466], [8.842, 0.176, 10.845], [6.439, 7.795, 12.594], [1.202, 9.896, 6.041], [1.726, 8.403, 5.562], [6.411, 4.529, 10.532], [1.096, 9.805, 7.646], [4.09, 7.516, 8.725], [7.354, 10.024, 5.563], [7.028, 10.546, 13.903], [2.702, 3.145, 9.693], [1.075, 2.882, 9.735], [10.402, 6.494, 5.829], [4.196, 9.565, 23.102], [9.453, 9.56, 23.114], [5.343, 0.812, 23.536], [3.167, 9.554, 19.455], [1.864, 4.181, 19.719], [0.417, 2.56, 21.717], [2.491, 7.316, 15.504], [5.669, 6.064, 21.716], [5.339, 4.315, 23.531], [5.028, 5.927, 14.077], [4.192, 6.061, 23.101], [8.199, 2.56, 21.531], [5.743, 7.792, 18.082], [1.534, 0.812, 21.999], [6.973, 4.493, 19.819], [0.46, 7.986, 18.135], [9.482, 7.69, 19.439], [8.371, 5.919, 19.385], [0.42, 9.562, 21.718], [8.194, 6.064, 21.53], [2.014, 9.373, 17.625], [0.159, 2.668, 17.372], [4.278, 4.418, 19.663], [1.529, 7.811, 21.995], [5.722, 4.491, 18.282], [3.419, 2.532, 19.454], [10.133, 8.01, 16.414], [2.903, 0.817, 23.474], [0.868, 0.872, 17.849], [0.096, 7.806, 23.529], [3.033, 6.092, 19.44], [5.339, 7.812, 23.532], [6.97, 7.867, 19.828], [5.262, 2.544, 18.306], [8.157, 0.812, 23.492], [4.043, 5.792, 15.767], [4.194, 2.561, 23.103], [4.301, 7.813, 19.529], [2.942, 6.058, 21.512], [9.05, 10.402, 15.184], [1.53, 4.31, 21.996], [2.948, 9.573, 21.514], [4.358, 0.701, 19.751], [5.674, 9.565, 21.722], [5.83, 0.652, 18.27], [8.83, 2.268, 14.227], [2.9, 4.313, 23.47], [9.451, 2.558, 23.113], [0.414, 6.059, 21.713], [1.801, 7.953, 19.904], [8.154, 7.812, 23.487], [6.784, 4.312, 22.013], [0.096, 4.309, 23.531], [6.955, 6.183, 17.797], [2.947, 2.56, 21.513], [9.445, 5.655, 17.47], [2.9, 7.814, 23.464], [9.992, 10.061, 18.496], [8.32, 9.443, 19.456], [7.902, 5.063, 14.958], [9.448, 6.058, 23.112], [4.384, 6.055, 17.806], [8.153, 4.311, 23.487], [8.203, 9.57, 21.531], [0.414, 4.45, 18.242], [0.1, 0.809, 23.534], [7.132, 9.42, 17.696], [6.789, 0.813, 22.016], [7.501, 8.01, 15.419], [5.673, 2.562, 21.723], [6.784, 7.813, 22.014], [5.361, 4.162, 16.214], [3.369, 8.881, 16.166], [0.043, 2.632, 12.958], [1.946, 6.518, 12.606], [1.52, 6.232, 18.106], [8.876, 6.597, 15.752], [6.602, 5.14, 12.09], [5.47, 2.494, 15.323], [2.509, 4.6, 16.2], [6.289, 1.009, 16.277], [1.238, 1.064, 13.29], [9.73, 4.545, 19.726], [7.144, 0.588, 19.762], [4.492, 9.646, 17.752], [1.176, 7.285, 14.078], [1.77, 0.786, 19.727], [4.869, 7.829, 16.118], [0.889, 3.487, 14.272], [2.047, 2.752, 15.693], [7.864, 3.912, 13.615], [1.2, 0.768, 15.797], [10.226, 6.366, 14.287], [2.644, 2.074, 17.636], [6.293, 2.886, 13.806], [7.4, 9.773, 15.602]]}, "run_times": ["melt and quench of 2 cells with the learned potential PET-MAD, 64 runs (168 atoms): 2,200 to 5,316 s each on 4 vCPUs (AMD EPYC, Intel Xeon).", "r²SCAN relaxation, 128 runs (168 atoms): 105 to 1,274 s each on 16 vCPUs (AMD EPYC, Intel Xeon).", "HSE06 single point, 4 runs (168 atoms): 670 to 1,073 s each on 16 vCPUs (AMD EPYC, Intel Xeon)."]}